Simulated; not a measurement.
{"formula": "V3O5", "space_group": "C2/c", "property": "magnetic ground state among collinear orders", "method": {"name": "r²SCAN", "program": "dft", "known_error": "On oxides and halides that come out as metals without a U in our tests, it told rightly whether a magnet has a net moment or is an antiferromagnet in 25 of 44, and gave moments to 32 of 38 that have no magnetic order."}, "notes": ["The moments are spins alone, and a site's is that within a sphere whose radius is about 0.4 of its atom's shortest bond.", "A label such as V1 counts that element's sites, in the structure's order.", "The polarisation is averaged over about 0.1 eV.", "Without a U, r²SCAN can turn an insulating oxide or halide with moments into a metal.", "r²SCAN can give a metal moments that are too large, or that the real one lacks, and can choose the wrong order."], "caution": "Some of these results are doubtful; see the notes after them.", "structure": {"cell": {"a": 10.032, "b": 4.971, "c": 7.003, "beta": 112.23}, "sites": [["V", "4a", 0, 0, 0], ["V", "8f", 0.1296, 0.4954, 0.2205], ["O", "4e", 0, 0.8054, 0.25], ["O", "8f", 0.0809, 0.3413, 0.4443], ["O", "8f", 0.1935, 0.1491, 0.1627]], "relaxed_in": "r²SCAN", "starting_structure": "a calculated one from the Materials Project"}, "values": {"magnetic_order": "ferromagnetic", "kind_of_order_is_decided_in_this_method": true, "net_moment_μB_per_formula_unit": 5.0, "magnetisation_T": 0.72, "site_moments_μB": {"V1": 1.43, "V2": 1.23, "O2": -0.03, "O3": -0.08}, "spin_polarisation_at_fermi_level_percent": 100, "whole_band_gap_of_the_insulating_spin_eV": 3.84, "list_of_orders": [{"order": "parallel spins", "energy_meV_per_magnetic_atom": 0}, {"order": "spins opposed in none of the V2–V2 pairs at 2.78 Å, half of the V1–V2 pairs at 2.94 Å, half at 2.97 Å, none at 3.48 Å, half at 3.68 Å and half at 3.71 Å", "energy_meV_per_magnetic_atom": 47}, {"order": "spins opposed in all of the V2–V2 pairs at 2.78 Å, none of the V1–V2 pairs at 2.94 Å, none at 2.97 Å, none at 3.48 Å, all at 3.68 Å and all at 3.71 Å", "energy_meV_per_magnetic_atom": 56}]}, "measured": ["The measured magnetic order is antiferromagnetic, at low temperature, for the crystal whose published structure has space group P2/c (quoted by Hu et al., Chemical Reviews, 2023).", "The measured ordered moment of its V atoms is 1.28 μB, the largest among four V sites, at 1.5 K, by neutron diffraction, on a powder, for the crystal whose published structure has space group P2/c (Aguilar-Maldonado et al., Chemistry of Materials, 2022).", "A real order can be non-collinear, or repeat over a longer distance than any of the few arrangements that are calculated.", "An ordered moment that is measured by neutrons includes the orbital part, and in an antiferromagnet is lowered by zero-point fluctuations of the spins, while a calculated one is the spin within a sphere."], "ground_state": {"method": "r²SCAN", "program": "dft", "energy_above_hull_meV_per_atom": 0}, "notes_on_the_results": {"notes": ["By their coarse meshes of k-points, the list's energies can be several meV off.", "This is the lowest state found from 13 collinear starts. The list's distances and energies, per V, are from rougher runs with fewer k-points, on the structure relaxed from parallel spins. With the two compared states relaxed and with the full k-points, the best other state of short period (spins opposed in none of the V2–V2 pairs at 2.78 Å, all of V1–V2 at 2.94 Å, all at 2.97 Å, all at 3.48 Å, all at 3.68 Å and all at 3.71 Å) lies 50 meV per V higher. An order that turns over less often, as with two layers up and two down, lies closer to parallel spins, at +28 meV per V with the full k-points, but isn't counted as the best other state. The list leaves out further states, from +58 up.", "It is a half-metal, with its gap in the minority spin."]}}